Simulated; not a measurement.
{"subject": "A step of wet etching: the Si–C bond of Si(OSiH₃)₂(OH)–CH₃, attacked in water by water, helped by NH₃, with 3 further water molecules", "context": "The cluster is a free molecule that stands for one site of a low-k organosilicate, with no lattice to hold it. The etchant is met in ammonia and the SC-1 clean. Clusters and etchants are crossed systematically, so this needn't be a workable etch, and one step's rate isn't a film's etch rate.", "cluster_smiles": "O[Si:1](O[SiH3])(O[SiH3])[CH3:2]", "etchant_smiles": "[OH2:3].N", "numbered_atoms": "1 is the centre, 2 leaves it, and 3 or an atom like it attacks. Protons on N, O, S and halogens are free to move, so the names are of the starting forms.", "total_charge": 0, "method": {"search": "A learned potential (OrbMol-v2), with a correction for the solvent that we fitted to DFT, searched at random for the complexes, intermediates and saddles, with protons passing directly or by way of the other molecules. It kept only paths on which the named etchant breaks the named bond, though a water may bind the centre too, and which leave the cluster's other bonds whole. So an attack by another of the molecules, on another bond or on a capping group may be faster. Most of that search ran on a quicker network that we taught to copy the potential, which then refined the lowest. All structures are closed shells, so no path by way of radicals, or of the solid's own electrons and holes, was searched.", "structures_and_vibrations": "B3LYP-D4 in PySCF, in a C-PCM continuum of water with SMD's radii (but at least 2 Å for metals), then converged the lowest candidates, followed each saddle downhill to both its ends by relaxations in short steps, and gave the vibrations, by differences of its forces. Its basis is def2-SVP on H to F, and def2-TZVP on heavier atoms without the main groups' f functions, with diffuse functions on N, chalcogens and halogens. Every structure, vibration and energy here is from DFT or beyond. ", "energies": "Final energies are single points by PySCF, in the def2-TZVPD basis with density fitting, in SMD's continuum of water at 25 °C, with SMD18's radii for Br and I and at least 2 Å for each metal. Elements past Kr have def2's scalar-relativistic core potentials, and there is no other relativity, no spin–orbit coupling and no counterpoise correction. The second continuum is C-PCM, with 1.2 times the van der Waals radii (1.32 Å for H, and at least 2.4 Å for metals) and no surface tensions. The values in a vacuum are on the same structures. There most ions with two or more negative charges don't bind their last electrons, which only the basis holds in. CCSD(T) is a composite estimate of its basis limit in a vacuum, with ωB97M-V's solvation energy added: Hartree–Fock in quadruple zeta, MP2's correlation extrapolated from triple and quadruple zeta (both by PySCF), and Psi4's DLPNO-CCSD(T) less its local MP2 in triple zeta, with its normal cut-offs, but for a tight one on pairs and looser ones on triples. The bases are jun-cc-pV(n+d)Z for H, B to F and Al to Cl, cc-pwCVnZ for the d block, and aug-cc-pwCVnZ less its highest diffuse shell for the heavier p block, with core potentials from Cu on. The d block's outer cores and the heavier p block's d shells are correlated, and other cores are frozen. On 14 small reactions of ours, the local approximation was 0.014 eV (0.6% of their mean size) from canonical CCSD(T) on average, and at most 0.04 eV (3%), and bound every complex a little too weakly.", "charges_and_bond_orders": "Charges, Wiberg's bond orders (both in intrinsic atomic orbitals) and frontier levels are ωB97M-V's in SMD. Atoms are numbered by their lines in that point's own structure, and angles are in degrees.", "free_energies": "A free energy adds to each method's energy the zero-point and thermal terms of a rigid rotor and harmonic oscillator, with Grimme's free-rotor entropy for soft modes, at 1 mol/L. Each state is the lowest arrangement that was found for it, with no symmetry number or entropy of conformers, so values are for one bond. Changes of conformer and of hydrogen bonds, the moves of protons away from an intermediate's centre or within the reactants' and products' complexes, and a metal's uptake of water are all taken to be fast.", "barriers_and_rates": "The barrier is the largest rise in free energy along the path, from the separate reactants, their complex, or any intermediate that is reached before that rise's top. B3LYP-D4, with estimated thermal terms, judges which minima off the path are so reached. But where such a minimum seemed deep enough to raise the barrier, and its way in lay within about 30 kJ/mol of that top, ωB97M-V at 25 °C settles it for all methods. Every method's barrier is along the path that is lowest by ωB97M-V, which needn't be its own lowest. Rates are Eyring's, with no tunnelling or recrossing. The continuum is that of pure water at 25 °C at every temperature, which is a rough stand-in for a hot or concentrated bath, and its own entropy is counted in the energy. Bringing molecules together costs a gas's entropy here, so a barrier from the separate reactants probably grows too fast with temperature, by roughly 15 kJ/mol in 100 K, and these rates give no reliable activation energy."}, "known_errors": "These calculations missed their check against measurements, in every method. On 31 measured rates of molecules in water, ωB97M-V's barriers are 13 kJ/mol (17%) off on average, which is over a hundredfold in rate. It orders 49 of 53 clearly different pairs of molecules' rates rightly, but its differences are about as far off as the measured ones are large. Against 19 etch rates of Si, Ge and their compounds, each taken as one site's barrier, it's 27 kJ/mol (30%) off, and orders only 16 of 21 clear pairs rightly, so it doesn't predict selectivities. Its 22 activation energies are 30 kJ/mol (51%) too low on average. No molecule tested an oxidation, fluoride's attack on Si, or any bond of Si or Ge but Si–O, and nothing tested HfO₂, ZrO₂, a low-k film or any III–V compound but AlN. Water's own path also runs in such a bath, so a barrier above water's doesn't mean that this etchant slows the step. In our own tests, three new searches in place of the one, with an earlier and less thorough way of following them up, moved 102 barriers by 4 kJ/mol (6%) on average, 13 of them by over 10, and by at most 26. Converging and vibrating the structures again in a triple-zeta basis on every atom moved 21 smaller cases' barriers by 1.2 kJ/mol (1.4%) on average, and by at most 4. The forces leave out the grid's response. Adding it, on a finer grid, moved 34 structures' free energies by 0.3 kJ/mol on average (0.4% of a typical barrier), and by at most 3.", "separate_reactants": {"about": "The zero of every level is the cluster alone at 1 mol/L, and the etchant together with its waters at 1 mol/L, each in the continuum.", "cluster": {"centre": "Si2", "centre's_charge": 1.85, "centre's_neighbours": [{"atoms": "Si2–C1", "group": "CH₃, which leaves", "length_ang": 1.836, "bond_order": 0.81, "charge": -0.94}, {"atoms": "Si2–O3", "group": "OH", "length_ang": 1.646, "bond_order": 0.76, "charge": -0.91, "hydrogen_bonds_accepted": 0, "angle_from_the_leaving_atom": 108}, {"atoms": "Si2–O4", "group": "O(Si)", "length_ang": 1.638, "bond_order": 0.72, "charge": -1.02, "hydrogen_bonds_accepted": 0, "angle_from_the_leaving_atom": 112}, {"atoms": "Si2–O6", "group": "O(Si)", "length_ang": 1.639, "bond_order": 0.72, "charge": -1.02, "hydrogen_bonds_accepted": 0, "angle_from_the_leaving_atom": 110}], "highest_filled_eV": -10.955, "lowest_empty_eV": 0.766, "imaginary_modes_counted_as_real_per_cm": ["15i"]}, "etchant_with_its_waters": {"molecules": "NH₃ + 4 H₂O", "highest_filled_eV": -10.638, "imaginary_modes_counted_as_real_per_cm": ["34i"]}}, "mechanism": "associative: the centre takes a new group, and the bond breaks afterwards", "lowest_path_found": [{"point": "the reactants' complex", "molecules": "Si₃CH₉O₃⁻ + NH₄⁺ + 4 H₂O", "free_energy_at_25_C_kJ_per_mol": {"ωB97M-V": 23.1, "PBE0-D3(BJ)": 12.9, "r²SCAN-D4": 9.9, "LC-ωPBE-D3(BJ)": 19.7, "ωB97M-V in C-PCM": 26.4}, "energy_without_thermal_terms_by_ωB97M-V_kJ_per_mol": -49.1, "centre": "Si2", "centre's_charge": 1.79, "centre's_neighbours": [{"atoms": "Si2–C7", "group": "CH₃, which leaves", "length_ang": 1.85, "bond_order": 0.78, "charge": -0.94}, {"atoms": "Si2–O1", "group": "O", "length_ang": 1.601, "bond_order": 0.9, "charge": -1.02, "hydrogen_bonds_accepted": 3, "angle_from_the_leaving_atom": 115}, {"atoms": "Si2–O3", "group": "O(Si)", "length_ang": 1.665, "bond_order": 0.68, "charge": -1.02, "hydrogen_bonds_accepted": 0, "angle_from_the_leaving_atom": 108}, {"atoms": "Si2–O5", "group": "O(Si)", "length_ang": 1.66, "bond_order": 0.68, "charge": -1.02, "hydrogen_bonds_accepted": 0, "angle_from_the_leaving_atom": 107}]}, {"point": "saddle 1", "what": "Between the two ends of its descents, Si2–O12 forms and H33 moves from O12 to N9.", "unstable_mode_per_cm": "625i", "that_mode_mostly_changes": ["N9–H33", "O12–H33"], "free_energy_at_25_C_kJ_per_mol": {"ωB97M-V": 69.2, "PBE0-D3(BJ)": 68.1, "r²SCAN-D4": 59.5, "LC-ωPBE-D3(BJ)": 68.5, "ωB97M-V in C-PCM": 73.2}, "energy_without_thermal_terms_by_ωB97M-V_kJ_per_mol": 3.8, "centre": "Si2", "centre's_charge": 1.76, "centre's_neighbours": [{"atoms": "Si2–C7", "group": "CH₃, which leaves", "length_ang": 1.87, "bond_order": 0.79, "charge": -0.91}, {"atoms": "Si2–O1", "group": "OH", "length_ang": 1.679, "bond_order": 0.71, "charge": -0.89, "hydrogen_bonds_accepted": 1, "angle_from_the_leaving_atom": 121}, {"atoms": "Si2–O3", "group": "O(Si)", "length_ang": 1.675, "bond_order": 0.66, "charge": -1.01, "hydrogen_bonds_accepted": 0, "angle_from_the_leaving_atom": 122}, {"atoms": "Si2–O5", "group": "O(Si)", "length_ang": 1.773, "bond_order": 0.54, "charge": -1.01, "hydrogen_bonds_accepted": 1, "angle_from_the_leaving_atom": 95}, {"atoms": "Si2–O12", "group": "OH₂", "length_ang": 1.962, "bond_order": 0.38, "charge": -0.77, "hydrogen_bonds_accepted": 0, "angle_from_the_leaving_atom": 88}], "other_changing_bonds": [{"atoms": "N9–H33", "length_ang": 1.348, "bond_order": 0.39}, {"atoms": "O12–H33", "length_ang": 1.166, "bond_order": 0.47}]}, {"point": "intermediate 1", "what": "an adduct", "molecules": "Si₃CH₁₁O₄⁻ + NH₄⁺ + 3 H₂O", "free_energy_at_25_C_kJ_per_mol": {"ωB97M-V": 60.2, "PBE0-D3(BJ)": 60.0, "r²SCAN-D4": 54.0, "LC-ωPBE-D3(BJ)": 60.7, "ωB97M-V in C-PCM": 61.1}, "energy_without_thermal_terms_by_ωB97M-V_kJ_per_mol": -21.3, "centre": "Si2", "centre's_charge": 1.76, "centre's_neighbours": [{"atoms": "Si2–C7", "group": "CH₃, which leaves", "length_ang": 1.878, "bond_order": 0.76, "charge": -0.91}, {"atoms": "Si2–O1", "group": "OH", "length_ang": 1.798, "bond_order": 0.53, "charge": -0.89, "hydrogen_bonds_accepted": 1, "angle_from_the_leaving_atom": 92}, {"atoms": "Si2–O3", "group": "O(Si)", "length_ang": 1.69, "bond_order": 0.65, "charge": -1.0, "hydrogen_bonds_accepted": 0, "angle_from_the_leaving_atom": 119}, {"atoms": "Si2–O5", "group": "O(Si)", "length_ang": 1.832, "bond_order": 0.48, "charge": -1.01, "hydrogen_bonds_accepted": 1, "angle_from_the_leaving_atom": 92}, {"atoms": "Si2–O8", "group": "OH", "length_ang": 1.712, "bond_order": 0.67, "charge": -0.88, "hydrogen_bonds_accepted": 1, "angle_from_the_leaving_atom": 123}]}, {"point": "saddle 2", "what": "Between the two ends of its descents, Si2–C7 breaks and H32 moves from O12 to C7.", "unstable_mode_per_cm": "926i", "that_mode_mostly_changes": ["C7–H32", "O12–H32"], "free_energy_at_25_C_kJ_per_mol": {"ωB97M-V": 164.6, "PBE0-D3(BJ)": 159.2, "r²SCAN-D4": 149.8, "LC-ωPBE-D3(BJ)": 168.9, "ωB97M-V in C-PCM": 167.7}, "energy_without_thermal_terms_by_ωB97M-V_kJ_per_mol": 99.9, "centre": "Si2", "centre's_charge": 1.86, "centre's_neighbours": [{"atoms": "Si2–C7", "group": "CH₃, which leaves", "length_ang": 2.539, "bond_order": 0.23, "charge": -1.01}, {"atoms": "Si2–O1", "group": "OH", "length_ang": 1.654, "bond_order": 0.75, "charge": -0.9, "hydrogen_bonds_accepted": 0, "angle_from_the_leaving_atom": 84}, {"atoms": "Si2–O3", "group": "O(Si)", "length_ang": 1.646, "bond_order": 0.69, "charge": -1.01, "hydrogen_bonds_accepted": 0, "angle_from_the_leaving_atom": 87}, {"atoms": "Si2–O5", "group": "O(Si)", "length_ang": 1.693, "bond_order": 0.62, "charge": -1.0, "hydrogen_bonds_accepted": 1, "angle_from_the_leaving_atom": 173}, {"atoms": "Si2–O12", "group": "OH", "length_ang": 1.661, "bond_order": 0.7, "charge": -0.93, "hydrogen_bonds_accepted": 2, "angle_from_the_leaving_atom": 74}], "other_changing_bonds": [{"atoms": "C7–H32", "length_ang": 1.629, "bond_order": 0.24}, {"atoms": "O12–H32", "length_ang": 1.085, "bond_order": 0.56}]}, {"point": "the products' complex", "molecules": "Si₃H₇O₄⁻ + CH₄ + NH₄⁺ + 3 H₂O", "free_energy_at_25_C_kJ_per_mol": {"ωB97M-V": -71.7, "PBE0-D3(BJ)": -72.1, "r²SCAN-D4": -86.3, "LC-ωPBE-D3(BJ)": -73.1, "ωB97M-V in C-PCM": -65.2}, "energy_without_thermal_terms_by_ωB97M-V_kJ_per_mol": -129.9, "centre": "Si2", "centre's_charge": 1.88, "centre's_neighbours": [{"atoms": "Si2–C7", "group": "CH₄, which leaves", "length_ang": 3.982, "bond_order": 0, "charge": -0.67}, {"atoms": "Si2–O1", "group": "O", "length_ang": 1.592, "bond_order": 0.9, "charge": -1.03, "hydrogen_bonds_accepted": 3}, {"atoms": "Si2–O3", "group": "O(Si)", "length_ang": 1.648, "bond_order": 0.67, "charge": -1.02, "hydrogen_bonds_accepted": 0}, {"atoms": "Si2–O5", "group": "O(Si)", "length_ang": 1.648, "bond_order": 0.68, "charge": -1.02, "hydrogen_bonds_accepted": 0}, {"atoms": "Si2–O10", "group": "OH", "length_ang": 1.64, "bond_order": 0.75, "charge": -0.94, "hydrogen_bonds_accepted": 0}]}], "barrier": {"at_25_C_kJ_per_mol": {"ωB97M-V": 164.6, "PBE0-D3(BJ)": 159.2, "r²SCAN-D4": 149.8, "LC-ωPBE-D3(BJ)": 168.9, "ωB97M-V in C-PCM": 167.7}, "range_over_the_methods_kJ_per_mol": 19.1, "that_range_as_percent_of_ωB97M-V's_barrier": 12, "by_ωB97M-V_it_runs": "from the separate reactants to saddle 2", "its_parts_by_ωB97M-V_kJ_per_mol": {"energy_in_a_vacuum": 112.2, "the_continuum": -12.3, "zero_point_energy": 4.8, "thermal_enthalpy": -3.6, "minus_T_times_entropy": 63.6}, "the_same_rise_by_the_structures'_B3LYP-D4_kJ_per_mol": 181.0}, "rates": [{"celsius": 25, "barrier_by_ωB97M-V_kJ_per_mol": 164.6, "log10_of_the_rate_per_second_with_1_mol_per_L_of_etchant": {"ωB97M-V": -16.0, "PBE0-D3(BJ)": -15.1, "r²SCAN-D4": -13.5, "LC-ωPBE-D3(BJ)": -16.8, "ωB97M-V in C-PCM": -16.6}, "log10_of_the_dilute_rate_constant_from_the_separate_reactants_by_ωB97M-V_L_per_mol_s": -16.0}, {"celsius": 80, "barrier_by_ωB97M-V_kJ_per_mol": 176.2, "log10_of_the_rate_per_second_with_1_mol_per_L_of_etchant": {"ωB97M-V": -13.2, "PBE0-D3(BJ)": -12.4, "r²SCAN-D4": -11.0, "LC-ωPBE-D3(BJ)": -13.8, "ωB97M-V in C-PCM": -13.7}}], "net_reaction": {"about": "That bond's reaction with the neutral reagent, between separate molecules in the continuum with no explicit water, each at 1 mol/L but for water, which is pure. Against eight measured equilibria, ωB97M-V's net reactions are 28 kJ/mol (109%) too favourable for the four in which HF replaces a borate's OH, and 6 (47%) off on average for the rest.", "smiles": "C[Si](O)(O[SiH3])O[SiH3] + O >> C + O[Si](O)(O[SiH3])O[SiH3]", "free_energy_at_25_C_kJ_per_mol": {"ωB97M-V": -96.2, "PBE0-D3(BJ)": -90.3, "r²SCAN-D4": -100.6, "LC-ωPBE-D3(BJ)": -90.8, "CCSD(T)": -98.0, "ωB97M-V in C-PCM": -104.9}, "energy_without_thermal_terms_by_ωB97M-V_kJ_per_mol": -86.4}, "starts_in_the_search": 8444, "series": ["Si–CH₃, with OH or OSiH₃ on the centre, in which what changes is the number of OSiH₃ groups on the centre", "Si(OSiH₃)₂(OH)–CH₃ with each etchant"], "structures_ang": {"the separate cluster": ["C -2.370 0.268 -0.592", "Si -0.568 0.614 -0.525", "O -0.275 1.961 -1.425", "O 0.326 -0.616 -1.134", "Si 1.053 -2.071 -0.889", "O -0.092 0.852 1.025", "Si 1.154 0.907 2.098", "H -2.609 -0.626 0.006", "H -2.947 1.116 -0.190", "H -2.694 0.088 -1.629", "H 0.640 2.259 -1.546", "H 2.512 -1.926 -1.109", "H 0.805 -2.539 0.496", "H 0.502 -3.053 -1.853", "H 1.724 2.275 2.136", "H 0.633 0.546 3.437", "H 2.209 -0.055 1.694"], "the reactants' complex": ["O 0.267 -0.070 0.412", "Si 1.723 -0.726 0.513", "O 2.734 -0.048 -0.623", "Si 2.623 1.009 -1.875", "O 1.664 -2.343 0.140", "Si 0.718 -3.430 -0.646", "C 2.544 -0.567 2.164", "O -1.264 -0.342 -1.723", "N -0.482 2.464 0.625", "O -3.481 1.193 -1.387", "O -3.123 1.610 1.331", "O -1.739 -0.712 2.012", "H -2.730 0.752 1.619", "H 1.654 0.527 -2.894", "H 3.963 1.130 -2.495", "H 2.181 2.345 -1.399", "H 0.703 -3.160 -2.105", "H -0.675 -3.386 -0.135", "H 1.281 -4.781 -0.409", "H 3.542 -1.032 2.161", "H 2.661 0.495 2.435", "H 1.940 -1.054 2.947", "H -0.655 -0.244 -0.930", "H -0.723 -0.099 -2.489", "H -1.473 2.361 0.934", "H -0.076 1.472 0.532", "H 0.046 3.010 1.312", "H -0.451 2.947 -0.278", "H -2.684 0.624 -1.554", "H -3.360 1.459 0.385", "H -2.135 -1.525 1.664", "H -4.238 0.653 -1.656", "H -0.955 -0.527 1.412"], "saddle 1": ["O 0.490 0.862 0.962", "Si -0.633 -0.214 0.330", "O -0.660 -0.337 -1.341", "Si -1.661 -0.249 -2.629", "O 0.449 -1.612 0.448", "Si 1.355 -2.279 -0.744", "C -1.981 -0.949 1.398", "O 2.688 -0.124 2.332", "N -0.821 3.249 -1.270", "O 1.168 -2.332 2.954", "O 2.008 2.091 -1.032", "O -1.791 1.347 0.057", "H 1.265 0.453 1.416", "H -1.726 1.131 -3.172", "H -3.034 -0.687 -2.271", "H -1.130 -1.144 -3.686", "H 2.184 -1.277 -1.465", "H 2.277 -3.254 -0.101", "H 0.540 -3.021 -1.740", "H -2.430 -0.207 2.076", "H -2.790 -1.317 0.744", "H -1.619 -1.798 1.994", "H 2.882 0.440 3.096", "H 2.275 -0.937 2.707", "H -1.283 3.365 -2.175", "H -0.873 4.144 -0.778", "H 0.170 3.039 -1.440", "H 1.595 -3.201 2.922", "H 0.836 -2.169 2.033", "H 2.245 1.374 -1.639", "H 1.488 1.647 -0.322", "H -2.125 1.721 0.886", "H -1.354 2.242 -0.550"], "intermediate 1": ["O 0.935 -1.863 -0.079", "Si 0.822 -0.070 -0.128", "O 2.499 0.116 -0.229", "Si 3.787 -0.856 0.041", "O 0.660 1.746 -0.311", "Si 1.849 2.864 -0.303", "C 0.002 -0.025 1.561", "O -0.058 -0.220 -1.588", "N -2.504 -1.472 -0.981", "O -3.694 0.708 0.377", "O -1.871 2.627 -0.267", "O -1.176 -3.233 0.827", "H 1.152 -2.259 -0.935", "H 3.889 -1.947 -0.963", "H 3.755 -1.460 1.398", "H 5.004 -0.012 -0.067", "H 2.681 2.830 0.930", "H 1.197 4.203 -0.355", "H 2.758 2.777 -1.478", "H 0.182 -0.936 2.150", "H -1.089 0.078 1.432", "H 0.339 0.847 2.141", "H -3.088 -1.864 -1.725", "H -0.243 0.647 -1.977", "H -3.026 -0.727 -0.463", "H -1.639 -1.043 -1.378", "H -2.204 -2.223 -0.323", "H -3.670 0.575 1.336", "H -3.022 1.417 0.200", "H -0.924 2.316 -0.256", "H -1.894 3.388 0.332", "H -0.341 -2.773 0.523", "H -1.071 -4.157 0.557"], "saddle 2": ["O 2.608 -0.517 0.359", "Si 1.121 -0.380 -0.352", "O 1.099 -0.223 -1.991", "Si 0.704 -1.007 -3.378", "O 0.866 1.247 0.042", "Si 0.584 2.567 -0.900", "C 1.341 -2.884 -0.708", "O -0.522 -0.949 3.084", "N -2.567 0.420 0.127", "O 0.261 1.696 2.737", "O -2.174 2.580 1.869", "O -0.220 -1.052 0.361", "H 2.973 -1.413 0.334", "H 0.488 0.028 -4.417", "H -0.542 -1.792 -3.210", "H 1.800 -1.904 -3.815", "H 1.709 2.829 -1.831", "H -0.666 2.407 -1.684", "H 0.433 3.726 0.012", "H 2.242 -2.752 -1.334", "H 1.657 -3.492 0.163", "H 0.650 -3.511 -1.305", "H 0.128 -1.539 3.492", "H -0.401 -1.067 2.110", "H -1.721 -0.196 0.209", "H -3.410 -0.116 0.356", "H -2.647 0.765 -0.836", "H 0.024 0.781 3.015", "H -2.477 1.236 0.784", "H -1.307 2.315 2.273", "H -2.799 2.623 2.608", "H 0.176 -1.997 0.006", "H 0.588 1.571 1.820"], "the products' complex": ["O 1.017 0.098 0.203", "Si -0.292 -0.703 0.627", "O -1.214 -1.040 -0.697", "Si -2.719 -1.378 -1.251", "O 0.078 -2.158 1.307", "Si 0.390 -3.742 1.021", "C -1.790 2.315 -1.496", "O 1.417 0.612 -2.403", "N 3.371 -0.962 0.606", "O -1.225 0.048 1.747", "O 1.412 2.640 0.788", "O -1.038 2.755 1.957", "H 2.383 -0.521 0.443", "H -3.742 -0.591 -0.518", "H -2.776 -1.039 -2.692", "H -3.014 -2.823 -1.080", "H -0.512 -4.273 -0.032", "H 1.798 -3.912 0.580", "H 0.179 -4.496 2.279", "H -1.864 1.749 -2.436", "H -0.778 2.207 -1.084", "H -2.518 1.921 -0.773", "H 1.236 0.412 -1.445", "H 0.651 1.133 -2.686", "H 3.453 -1.843 0.088", "H 4.105 -0.321 0.287", "H 3.512 -1.154 1.604", "H -2.000 3.377 -1.688", "H -1.185 1.036 1.818", "H 1.277 1.675 0.541", "H 1.457 3.113 -0.056", "H -0.133 2.842 1.558", "H -0.934 3.023 2.882"]}, "run_times": ["search by a learned potential (OrbMol-v2) plus a model of solvation (33 atoms): 920 s on 32 vCPUs (Intel Xeon).", "convergence of saddles, with the descents to their ends, by B3LYP-D4 in C-PCM water, in PySCF, 2 runs (33 atoms): 868 to 1,214 s each on 16 vCPUs (AMD EPYC).", "relaxation of the lowest candidates by B3LYP-D4 in C-PCM water, in PySCF, 3 runs (33 atoms): 474 to 766 s each on 16 vCPUs (AMD EPYC, Intel Xeon).", "vibrations by B3LYP-D4 in C-PCM water, in PySCF, 5 runs (33 atoms): 768 to 1,354 s each on 32 vCPUs (AMD EPYC, Intel Xeon).", "search by a learned potential (OrbMol-v2) plus a model of solvation, 3 runs (15 to 17 atoms): 133 to 433 s each on 16 vCPUs (AMD EPYC).", "relaxation of the lowest candidates by B3LYP-D4 in C-PCM water, in PySCF (17 atoms): 146 s on 8 vCPUs (AMD EPYC).", "vibrations by B3LYP-D4 in C-PCM water, in PySCF, 2 runs (15 to 17 atoms): 145 to 178 s each on 16 vCPUs (AMD EPYC).", "relaxation of the lowest candidates by B3LYP-D4 in C-PCM water, in PySCF, 4 runs (3 to 16 atoms): 17 to 315 s each on 4 vCPUs (AMD EPYC, Intel Xeon).", "vibrations by B3LYP-D4 in C-PCM water, in PySCF, 3 runs (3 to 16 atoms): 7 to 267 s each on 4 vCPUs (AMD EPYC).", "search by a learned potential (OrbMol-v2) plus a model of solvation, 2 runs (3 to 5 atoms): 10 to 12 s each on 4 vCPUs (AMD EPYC).", "def2-TZVPD single points in PySCF, in four functionals in SMD water, and in ωB97M-V also in C-PCM and a vacuum, 5 runs (33 atoms): 717 to 1,612 s each on 8 vCPUs (AMD EPYC, Intel Xeon).", "def2-TZVPD single points in PySCF, in four functionals in SMD water, and in ωB97M-V also in C-PCM and a vacuum, 5 runs (3 to 17 atoms): 18 to 253 s each on 4 vCPUs (AMD EPYC)."]}